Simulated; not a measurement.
{"formula": "Ce2Te7O17Cl2", "space_group": "P2/c", "property": "electric field gradients and quadrupole couplings", "method": {"name": "r²SCAN", "program": "dft", "known_error": "In our tests on 74 crystals, 83 quadrupole couplings of various elements lay typically 10% from the measured ones, and within 25% four times in five, though small ones can be far off."}, "notes": ["The gradients are for atoms at rest. Vzz is the tensor's principal value of largest size. A coupling is the size of eQVzz/h, for the isotope's tabulated quadrupole moment Q (Stone, IAEA, INDC(NDS)-0833, 2021). A site's number counts its element's sites in the structure's order.", "Spin–orbit coupling is left out, which can move the gradients at and beside Ce and Te. In our tests it moved some heavy elements' by next to nothing, and Bi's in Bi₂Se₃ by over half.", "The remaining notes are on the crystal's structure and ground state.", "The gap in r²SCAN is typically 20 to 30% too narrow, by our tests.", "With spin–orbit coupling a gap in r²SCAN is usually too narrow, so it needn't be nearer the real one than the gap without."], "caution": "The crystal's structure or ground state is in some doubt; see the notes after the results.", "structure": {"cell": {"a": 9.751, "b": 5.371, "c": 20.331, "beta": 111.67}, "sites": [["Ce", "4g", 0.0058, 0.1373, 0.4091], ["Te", "2e", 0, 0.4458, 0.25], ["Te", "4g", 0.2702, 0.322, 0.5815], ["Te", "4g", 0.2918, 0.3964, 0.9114], ["Te", "4g", 0.3277, 0.0097, 0.757], ["Cl", "4g", 0.471, 0.1731, 0.0822], ["O", "2f", 0.5, 0.8121, 0.25], ["O", "4g", 0.0986, 0.2116, 0.2148], ["O", "4g", 0.1188, 0.095, 0.5331], ["O", "4g", 0.1427, 0.4314, 0.0894], ["O", "4g", 0.1431, 0.165, 0.9013], ["O", "4g", 0.1607, 0.3645, 0.3499], ["O", "4g", 0.2133, 0.1222, 0.6641], ["O", "4g", 0.229, 0.4048, 0.4788], ["O", "4g", 0.2782, 0.272, 0.8034]], "relaxed_in": "r²SCAN", "starting_structure": "a measured one from the Crystallography Open Database"}, "values": {"sites": {"Ce": {"Vzz_1e21_V_per_m2": 14.4, "asymmetry": 0.62}, "Te1": {"Vzz_1e21_V_per_m2": -53.5, "asymmetry": 0.51}, "Te2": {"Vzz_1e21_V_per_m2": -52.0, "asymmetry": 0.46}, "Te3": {"Vzz_1e21_V_per_m2": -50.4, "asymmetry": 0.35}, "Te4": {"Vzz_1e21_V_per_m2": -46.8, "asymmetry": 0.44}, "Cl": {"Vzz_1e21_V_per_m2": 3.2, "asymmetry": 0.78, "Vzz_axis": "at 36° to its shortest bond (to Te)", "isotope": "35Cl", "quadrupole_coupling_size_MHz": 6.32, "highest_NQR_line_MHz": 3.47}, "O1": {"Vzz_1e21_V_per_m2": 10.0, "asymmetry": 0.7, "isotope": "17O", "quadrupole_coupling_size_MHz": 6.22, "highest_NQR_line_MHz": 1.73}, "O2": {"Vzz_1e21_V_per_m2": 10.9, "asymmetry": 0.32, "isotope": "17O", "quadrupole_coupling_size_MHz": 6.73, "highest_NQR_line_MHz": 1.98}, "O3": {"Vzz_1e21_V_per_m2": 10.0, "asymmetry": 0.13, "isotope": "17O", "quadrupole_coupling_size_MHz": 6.22, "highest_NQR_line_MHz": 1.86}, "O4": {"Vzz_1e21_V_per_m2": 11.1, "asymmetry": 0.08, "isotope": "17O", "quadrupole_coupling_size_MHz": 6.88, "highest_NQR_line_MHz": 2.06}, "O5": {"Vzz_1e21_V_per_m2": 11.0, "asymmetry": 0.16, "isotope": "17O", "quadrupole_coupling_size_MHz": 6.79, "highest_NQR_line_MHz": 2.03}, "O6": {"Vzz_1e21_V_per_m2": 10.8, "asymmetry": 0.49, "isotope": "17O", "quadrupole_coupling_size_MHz": 6.71, "highest_NQR_line_MHz": 1.93}, "O7": {"Vzz_1e21_V_per_m2": 10.7, "asymmetry": 0.37, "isotope": "17O", "quadrupole_coupling_size_MHz": 6.62, "highest_NQR_line_MHz": 1.94}, "O8": {"Vzz_1e21_V_per_m2": 10.6, "asymmetry": 0.51, "isotope": "17O", "quadrupole_coupling_size_MHz": 6.58, "highest_NQR_line_MHz": 1.89}, "O9": {"Vzz_1e21_V_per_m2": 12.9, "asymmetry": 0.23, "isotope": "17O", "quadrupole_coupling_size_MHz": 7.99, "highest_NQR_line_MHz": 2.37}}}, "ground_state": {"method": "r²SCAN", "program": "dft", "energy_above_hull_meV_per_atom": 0, "magnetic_order": "none"}, "notes_on_the_results": {"notes": ["By Löwdin's projections, Cl's p orbital along the axis of Vzz holds 1.86 electrons, and the two across it 1.90 each on average. These counts move charge from anions to cations, so they compare only between sites with like neighbours, and to about 0.03 electron. In our tests an imbalance of under 0.2 electron followed the gradient poorly.", "The remaining notes are on the crystal's structure and ground state.", "The ground state's band edges weren't searched for again with spin–orbit coupling, so its gap with that may be too wide."]}, "run_times": {"this_property": ["r²SCAN single point with electric field gradients (56 atoms, 40 k-points): 66 s on 16 vCPUs (AMD EPYC).", "r²SCAN single point (56 atoms, 40 k-points): 1.8 min on 16 vCPUs (AMD EPYC).", "Together these used 46 vCPU-minutes."]}}